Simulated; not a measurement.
{"formula": "C11H14BCoF4", "space_group": "Cc", "property": "effective masses", "method": {"name": "r²SCAN+rVV10 without spin–orbit coupling or phonons, as the bare bands' conductivity masses, averaged over each edge's carriers at 300 K", "program": "The DFT code and BoltzTraP2 26.3.1"}, "notes": ["A carrier's mass is the harmonic mean over directions.", "The distance to the next band is the least at one k-point, among the states within 0.1 eV of the edge.", "A density-of-states mass gives the effective density of states at 300 K, and can lie under the conductivity mass where a band isn't parabolic.", "Values are capped at 50 mₑ. A heavier mass is only rough, and the interpolation's noise can make it far too light.", "Coordinates of k are in the reciprocal axes of the conventional cell.", "The remaining notes are on the crystal's structure and ground state.", "In a crystal of molecules, the gap in r²SCAN+rVV10 was typically 35 to 45% narrower than by G₀W₀ in our tests."], "caution": "Some of these results are doubtful; see the notes after them.", "structure": {"cell": {"a": 11.071, "b": 10.397, "c": 9.421, "beta": 91.45}, "sites": [["Co", "4a", -0.0003, 0.2491, 0.0054], ["B", "4a", 0.0513, 0.3208, 0.5092], ["C", "4a", 0.1286, 0.11, 0.017], ["C", "4a", 0.1343, 0.1885, 0.1402], ["C", "4a", 0.1468, 0.1918, 0.8967], ["C", "4a", 0.1559, 0.3182, 0.0961], ["C", "4a", 0.165, 0.3194, 0.9463], ["C", "4a", 0.3649, 0.3622, 0.4039], ["C", "4a", 0.3741, 0.2283, 0.6627], ["C", "4a", 0.3738, 0.237, 0.3471], ["C", "4a", 0.377, 0.1213, 0.4275], ["C", "4a", 0.3849, 0.1174, 0.5781], ["C", "4a", 0.3965, 0.4738, 0.3112], ["H", "4a", 0.1107, 0.0079, 0.0138], ["H", "4a", 0.1202, 0.1587, 0.2484], ["H", "4a", 0.1432, 0.1632, 0.7864], ["H", "4a", 0.1567, 0.4011, 0.1646], ["H", "4a", 0.1729, 0.4039, 0.881], ["H", "4a", 0.3001, 0.3843, 0.4839], ["H", "4a", 0.3009, 0.2954, 0.646], ["H", "4a", 0.3154, 0.4928, 0.7533], ["H", "4a", 0.4018, 0.2271, 0.2379], ["H", "4a", 0.4078, 0.221, 0.7713], ["H", "4a", 0.3996, 0.0334, 0.3721], ["H", "4a", 0.4221, 0.0293, 0.6231], ["H", "4a", 0.4304, 0.4447, 0.8735], ["H", "4a", 0.4627, 0.448, 0.2321], ["F", "4a", 0.0807, 0.3914, 0.3883], ["F", "4a", 0.0982, 0.1958, 0.4998], ["F", "4a", 0.1009, 0.3813, 0.6308], ["F", "4a", 0.4253, 0.1852, 0.0185]], "relaxed_in": "r²SCAN+rVV10", "starting_structure": "a measured one from the Crystallography Open Database"}, "values": {"electron_mass_mₑ": 1.7, "electron_masses_by_direction_mₑ": {"at 19° from the normal to the bc plane": 0.89, "at 19° from c": 1.9, "along b": 12}, "electron_density_of_states_mass_mₑ": 2.2, "effective_density_of_conduction_states_at_300_K_per_cm3": 8.4e+19, "conduction_bottom_at": "zone-boundary point k = (1, 0, 0)", "distance_to_the_next_conduction_band_eV": 0.18, "hole_mass_mₑ": 16, "hole_masses_by_direction_mₑ": {"at 2° from [10−1]": 7.1, "along b": 40, "at 8° from [101]": "over 50"}, "hole_density_of_states_mass_mₑ": 10, "effective_density_of_valence_states_at_300_K_per_cm3": 8.4e+20, "valence_top_at": "Γ", "distance_to_the_next_valence_band_eV": 0.0}, "ground_state": {"method": "r²SCAN+rVV10", "program": "dft", "energy_above_hull_meV_per_atom": 112, "magnetic_order": "none"}, "notes_on_the_results": {"notes": ["Holes, whose edge lies at Γ: 7.10 mₑ at 2° from [10−1], 39.7 along b and 58 at 8° from [101], with a harmonic mean of 16.4. Their density-of-states mass, with all bands and valleys, is 10.4 mₑ. At the edge's own wavevector, the next band lies 0.12 eV lower. Among the states within 0.1 eV of the edge, that vertical distance falls to zero.", "The remaining notes are on the crystal's structure and ground state.", "Its volume ends 8% smaller than in the measured structure from which it began. The calculation leaves out thermal and zero-point expansion."], "on_the_method": {"known_error": "We have no test on crystals of molecules or on bands as narrow as its holes', whose masses depend strongly on the functional, and whose real carriers often hop as small polarons."}}, "run_times": {"this_property": ["r²SCAN+rVV10 single point with band energies, 5 runs (62 atoms, 18 k-points): from 20 s (bands at 33 k-points) to 99 s (bands at 320 k-points) on 16 vCPUs (AMD EPYC), summing to 5.8 min.", "BoltzTraP2, band interpolation and Boltzmann transport (62 atoms, 6 bands, 479 irreducible k-points): 3 s on 4 vCPUs (AMD EPYC).", "Together these used 93 vCPU-minutes."]}}